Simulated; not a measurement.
{"formula": "HfAl", "space_group": "Cmcm", "property": "surface energy and work function", "of": {"face": "(0 0 1)", "termination": "HfAl, with HfAl at 2.14 Å beneath it as cut"}, "method": {"name": "r²SCAN on a slab", "program": "dft", "known_error": "In our r²SCAN tests, work functions were 0.2 eV too low on average and up to 0.7 (37 faces of 16 crystals), and five elements' mean surface energies within 21% of measurement; compounds' are untested."}, "notes": ["The surface stress is rough: in our test on one face of a metal, it went from 0.8 to 1.9 N/m with the mesh and the thickness.", "The cut breaks 22.8 Hf–Al (2.86 Å), 11.4 Hf–Hf (3.28 Å) and 5.7 Al–Al (2.62 Å) bonds per nm², for the two new faces together.", "The slab is bare and stoichiometric. A learned potential (PET-OMat) chose its cut and starting positions, from which r²SCAN relaxed it. A reconstruction may have been missed, and no other thickness was tried.", "The values leave out spin–orbit coupling."], "caution": "The crystal's structure or ground state is in some doubt; see the notes after the results.", "values": {"surface_energy_J_per_m2": 1.92, "work_function_eV": 3.94, "tensile_surface_stress_averaged_over_directions_N_per_m": 1.9, "outer_atoms_move_out_from_slab_middle_A": {"Hf": -0.18, "Al": 0.12}}, "structure": {"cell": {"a": 3.25, "b": 10.818, "c": 4.272}, "sites": [["Hf", "4c", 0, 0.1627, 0.25], ["Al", "4c", 0, 0.4298, 0.25]], "relaxed_in": "r²SCAN", "starting_structure": "a calculated one from the Materials Project", "slab": {"atoms": 16, "thickness_A": 17.1, "surface_cell": {"a": 3.25, "b": 5.65, "gamma": 106.7}}}, "ground_state": {"method": "r²SCAN", "program": "dft", "energy_above_hull_meV_per_atom": 20, "magnetic_order": "none"}, "notes_on_the_results": {"notes": ["The remaining notes are on the crystal's structure and ground state.", "Learned potentials relaxed some other structures of this formula and put them higher, and DFT didn't calculate them, so one may still be lower."]}, "run_times": {"this_property": ["The learned potential PET-OMat, first guess at the structure, which DFT may not use (4 atoms): 12 s on 4 vCPUs (Intel Xeon).", "The learned potential PET-OMat, screening and relaxations of candidate slabs, 3 runs (at most 112 atoms): from 29 s (1 face) to 89 s (13 faces) on 16 vCPUs (AMD EPYC), summing to 2.5 min.", "r²SCAN relaxation in a fixed cell, 3 runs (cell with vacuum, 4 steps): from 29 s (12 atoms, 108 k-points) to 2.4 min (16 atoms, 84 k-points) on 4 vCPUs, summing to 4.0 min.", "r²SCAN single point, 6 runs: from 27 s (4 atoms, 2,720 k-points) to 2.4 min (20 atoms, 136 k-points, cell with vacuum) on 4 vCPUs, summing to 6.2 min.", "Together these used 82 vCPU-minutes.", "These runs were for 3 cuts of its faces together."]}}